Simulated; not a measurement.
{"formula": "MgGa2Al3", "space_group": "C2/m", "property": "relaxed structure and formation energy", "method": {"name": "r²SCAN", "program": "dft", "known_error": "On alloys and other crystals with few anions or none in our tests, it missed measured formation enthalpies by 0.05 eV per atom and volumes by 1.5% on average. Its competing phases and elements may have used any of our builds. Put on one zero, their energies agreed within 0.13 meV per atom in nine of ten, but about one magnetic run in fifty ended in another state."}, "notes": ["A learned potential took the relaxation's first steps, and DFT finished it. No distortion of lower symmetry was looked for, except any that an order of spins or orbitals brings, so the crystal may be unstable against one.", "The hull is built from a list of measured and predicted phases of these elements, in the same method. Most of those were relaxed by a learned potential and then loosely by DFT, which in a few left the potential's cell as it was.", "The states at the Fermi level are averaged over about 0.1 eV.", "A label such as Ga1 counts that element's sites, in the structure's order.", "The formation energy is relative to hcp Mg, α-Ga and fcc Al.", "Our list of phases has no other structure of this formula, so none was compared."], "structure": {"cell": {"a": 17.706, "b": 2.955, "c": 9.253, "beta": 120.49}, "sites": [["Mg", "4i", 0.125, 0, 0.0198], ["Ga", "4i", 0.209, 0, 0.8242], ["Ga", "4i", 0.4641, 0, 0.8278], ["Al", "4i", 0.1057, 0, 0.4706], ["Al", "4i", 0.2902, 0, 0.6431], ["Al", "4i", 0.4429, 0, 0.3268]], "relaxed_in": "r²SCAN", "before_relaxation": {"source": "a calculated one from the Alexandria database", "space_group": "C2/m", "cell": {"a": 17.824, "b": 2.879, "c": 9.615, "beta": 118.61}, "sites": [["Mg", "4i", 0.1256, 0, 0.0193], ["Ga", "4i", 0.2079, 0, 0.8193], ["Ga", "4i", 0.4633, 0, 0.8294], ["Al", "4i", 0.1079, 0, 0.4728], ["Al", "4i", 0.2906, 0, 0.6428], ["Al", "4i", 0.4445, 0, 0.3272]]}}, "values": {"formation_energy_eV_per_atom": 0.023, "energy_above_hull_meV_per_atom": 98, "cohesive_energy_eV_per_atom": 3.0, "band_gap_eV": 0.0, "states_at_fermi_level_per_eV_per_atom": 0.37, "unenhanced_sommerfeld_coefficient_mJ_per_K2_per_mol_of_atoms": 0.87, "density_g_per_cm3": 3.9, "volume_Å3_per_atom": 17.38, "magnetic_order": "none", "dimensions_of_bonding": 3, "is_polar": false, "nearest_neighbours_Å": {"Ga–Al": 2.66, "Mg–Ga": 2.87}, "neighbours": {"Mg": "7 Ga at 2.87 to 2.99 Å, 2 Mg at 2.95 Å and 4 Al (2 at 3.07 and 2 at 3.16 Å)", "Ga1": "4 Al (1 at 2.71, 2 at 2.75 and 1 at 2.82 Å), 3 Mg (1 at 2.87 and 2 at 2.93 Å) and 4 Ga (2 at 2.95 and 2 at 3.18 Å)", "Ga2": "4 Al (1 at 2.66, 1 at 2.67 and 2 at 2.81 Å), 3 Ga (1 at 2.77 and 2 at 2.95 Å) and 4 Mg (2 at 2.88 and 2 at 2.99 Å)", "Al1": "3 Ga (2 at 2.81 and 1 at 2.82 Å) and 9 Al at 2.82 to 2.95 Å", "Al2": "2 Ga at 2.66 and 2.71 Å, 7 Al at 2.72 to 2.95 Å and 2 Mg at 3.07 Å", "Al3": "3 Ga (1 at 2.67 and 2 at 2.75 Å), 7 Al at 2.79 to 2.95 Å and 2 Mg at 3.16 Å [anticuboctahedron]"}, "lowest_mixture_of_other_formulas": [{"formula": "MgGa2", "space_group": "P6_3/mmc", "share_of_atoms": 0.5, "formation_energy_eV_per_atom": -0.149, "structure_is_from": "the Materials Project"}, {"formula": "Al", "share_of_atoms": 0.5}], "energy_above_that_mixture_meV_per_atom": 98}, "notes_on_the_results": {"notes": ["No moments survive from a start with parallel spins."]}, "run_times": {"relaxation_and_ground_state": ["The learned potential PET-MAD, first guess at the structure, which DFT may not use (12 atoms): 14 s on 4 vCPUs (AMD EPYC).", "r²SCAN single point, 2 runs (12 atoms): 10 s (160 k-points, light settings) and 11 s (48 k-points, spin-polarised) on 4 vCPUs (AMD EPYC).", "r²SCAN single point, 2 runs (12 atoms): 9 s (160 k-points, spin-polarised, light settings) and 11 s (432 k-points) on 16 vCPUs (AMD EPYC).", "r²SCAN relaxation, 2 runs (12 atoms): 15 s (216 k-points, 10 steps) and 15 s (432 k-points, 4 steps) on 16 vCPUs (AMD EPYC).", "r²SCAN single point with band energies (12 atoms, 216 k-points, bands at 314 k-points): 11 s on 16 vCPUs (AMD EPYC).", "Together these used 19 vCPU-minutes."]}}